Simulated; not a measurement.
{"formula": "MnRhGe", "space_group": "P-62m", "property": "Raman spectrum", "method": {"name": "harmonic modes at Γ, from force constants by displacements in r²SCAN", "program": "The DFT code, with our own scripts for the modes and their symmetries", "known_error": "In our tests on 8 metals, half of 23 measured Raman lines were met within 2.1%, but three were 13 to 15% off."}, "notes": ["Only a few kinds of bond are examined in naming a mode's motion, so it may also stretch others.", "The lines' areas aren't calculated.", "Scattering by magnons is left out.", "The k-points can move a metal's low modes far: in our tests a denser mesh raised one by half in one metal, and made a large imaginary one real in another.", "The remaining notes are on the crystal's structure and ground state.", "r²SCAN can give a metal moments that are too large, or that the real one lacks, and can choose the wrong order.", "r²SCAN's large moments on Mn made several metals' volumes over 5% too large in our tests."], "caution": "Some of these results are doubtful; see the notes after them.", "structure": {"cell": {"a": 6.509, "c": 3.624}, "sites": [["Mn", "3f", 0.4081, 0, 0], ["Rh", "3g", 0.7433, 0, 0.5], ["Ge", "1a", 0, 0, 0], ["Ge", "2d", "1/3", "2/3", 0.5]], "relaxed_in": "r²SCAN", "starting_structure": "a calculated one from the Materials Project"}, "values": {"lines_allowed_by_symmetry": 10, "strongest_line_cm-1": null, "strongest_line_percent_of_area": null, "strongest_line_efficiency_1e-9_per_cm_per_sr": null, "total_efficiency_1e-9_per_cm_per_sr": null, "lines": [{"frequency_cm-1": 116, "symmetry": "E′", "kinetic_energy_and_motion": "Mn 71%, Ge 27%"}, {"frequency_cm-1": 131, "symmetry": "E″", "kinetic_energy_and_motion": "Rh 99%"}, {"frequency_cm-1": 143, "symmetry": "E′", "kinetic_energy_and_motion": "Rh 49%, Ge 31%, Mn 20%"}, {"frequency_cm-1": 168, "symmetry": "E″", "kinetic_energy_and_motion": "Mn 99%"}, {"frequency_cm-1": 168, "symmetry": "E′", "kinetic_energy_and_motion": "Mn 46%, Rh 33%, Ge 20%"}, {"frequency_cm-1": 174, "symmetry": "A1′", "kinetic_energy_and_motion": "Mn 94%"}, {"frequency_cm-1": 221, "symmetry": "A1′", "kinetic_energy_and_motion": "Rh 94%; stretches Rh–Ge"}, {"frequency_cm-1": 243, "symmetry": "E′", "kinetic_energy_and_motion": "Ge 66%, Mn 25%; stretches Rh–Ge"}, {"frequency_cm-1": 254, "symmetry": "E′", "kinetic_energy_and_motion": "Ge 62%, Rh 35%; stretches Rh–Ge"}, {"frequency_cm-1": 263, "symmetry": "E′", "kinetic_energy_and_motion": "Ge 61%, Rh 27%; stretches Rh–Ge"}], "optical_modes_by_where_symmetry_allows_them": {"Raman": "2A1′ + 2E″", "infrared": "3A2″", "Raman and infrared": "6E′", "neither Raman nor infrared": "A1″ + 2A2′"}}, "ground_state": {"method": "r²SCAN", "program": "dft", "energy_above_hull_meV_per_atom": 0, "magnetic_order": "ferromagnetic"}, "notes_on_the_results": {"notes": ["In r²SCAN the crystal has no gap, so any laser would be in resonance.", "Its harmonic spectrum, by frozen waves, has a mode of 29i cm⁻¹ at L, so the crystal may distort at 0 K, and all of this is for the undistorted structure. r²SCAN can invent an imaginary mode in a magnetic metal: in our test it gave a stable ferromagnet (hcp Co) a large one, in two programs."]}, "run_times": {"this_property": ["r²SCAN finite-difference Γ-point phonons with their ground state (9 atoms, 896 k-points, spin-polarised): 8.8 min on 16 vCPUs (AMD EPYC)."]}}